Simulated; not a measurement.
{"formula": "Sr2MnPd4Ge3", "space_group": "P-4m2", "property": "plasma frequency and Fermi velocity", "method": {"name": "r²SCAN", "program": "The DFT code and BoltzTraP2 26.3.1", "known_error": "In our tests on 28 metals, its plasma frequencies missed the measured ones by 13% in the median and were mostly too high, most of all in the magnets Fe and FeSn, at 1.7 and 2.6 times the measured."}, "notes": ["BoltzTraP2 interpolated the bands from 330 irreducible k-points. The sums over the Fermi surface are at 300 K, without spin–orbit coupling. The plasma frequency is Drude's, unscreened. All electrons are taken to have one mean free path λ, which isn't calculated. Correlations that make electrons heavier are left out.", "These are the figures of the magnetic order that is given, and can change much with that order.", "The remaining notes are on the crystal's structure and ground state.", "r²SCAN can give a metal moments that are too large, or that the real one lacks, and can choose the wrong order."], "structure": {"cell": {"a": 4.367, "c": 10.395}, "sites": [["Sr", "2g", 0, 0.5, 0.253], ["Mn", "1a", 0, 0, 0], ["Pd", "1c", 0.5, 0.5, 0.5], ["Pd", "1d", 0, 0, 0.5], ["Pd", "2g", 0, 0.5, 0.8663], ["Ge", "1b", 0.5, 0.5, 0], ["Ge", "2g", 0, 0.5, 0.624]], "relaxed_in": "r²SCAN", "starting_structure": "a calculated one from the Alexandria database"}, "values": {"plasma_frequency_eV": 3.23, "rms_fermi_velocity_1e5_m_per_s": 4.34, "resistivity_times_mean_free_path_1e-16_ohm_m2": 21.6, "lowest_plasma_frequency_eV": 1.79, "highest_plasma_frequency_eV": 3.75, "resistivity_times_mean_free_path_along_best_axis_1e-16_ohm_m2": 16.3, "resistivity_times_mean_free_path_along_worst_axis_1e-16_ohm_m2": 62.7}, "ground_state": {"method": "r²SCAN", "program": "dft", "energy_above_hull_meV_per_atom": 42, "magnetic_order": "antiferromagnetic"}, "notes_on_the_results": {"notes": ["The plasma frequency is 3.75 eV in the ab plane and 1.79 along c, with a root mean square of 3.23. On their own k-mesh, these sums have 0.42 states per eV and atom at the Fermi level.", "The resistivity times λ is 16.3 × 10⁻¹⁶ Ω m² in the ab plane and 62.7 along c, with a harmonic mean of 21.6."]}, "run_times": {"this_property": ["r²SCAN single point with band energies, 7 runs (20 atoms, 243 k-points, spin-polarised): from 73 s (bands at 30 k-points) to 4.9 min (bands at 320 k-points) on 16 vCPUs (AMD EPYC), summing to 22 min.", "BoltzTraP2, band interpolation and Boltzmann transport, 4 runs (20 atoms): from 3 s (16 bands, 30 irreducible k-points) to 7 s (18 bands, 330 irreducible k-points) on 4 vCPUs (AMD EPYC), summing to 18 s.", "Together these used 6.0 vCPU-hours."]}}